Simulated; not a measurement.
{"material": "amorphous SiO₂/largely crystalline HfO₂ with an oxide layer of 50% Sr and 50% Zr", "family": "dipole layers between amorphous silica and largely crystalline hafnia", "design": {"dopant": "Zr", "codopant": "Sr", "share": 50}, "added_cations_1e14_per_cm2": {"Sr": 3.63, "Zr": 3.63}, "method": "Learned potentials made this structure. NEP89 quenched the two films, and PET-MAD relaxed them, and then, with every mass set to 25 u, melted the middle of the stack at 5000 K, held it at 3200 K for 4.5 ps, cooled it to 1400 K in 9 ps and then to 100 K, and relaxed it. r²SCAN at 500 eV (PAW, Γ point, dipole correction) then relaxed it for up to 12 steps, towards 0.12 eV/Å. Atoms tagged 0 stayed where the potentials put them, and those tagged 2 moved as one body. The undoped stacks' and crystalline oxides' values were calculated beforehand in the DFT code, with the same PAW files. A threshold shift is the vacuum step of a blank, which is the same stack with a layer of HfO₂, less this stack's.", "check_against_measurements": "This method missed its check: for six elements, differences between mean shifts were 0.32 V off, where 0.25 was allowed and predicting no change gives 0.44. That supports a large change's direction, and not its size. The other quantities are unchecked. Measured with Sr alone, in other stacks: the most negative of five caps of unknown dose (Kirsch et al., Applied Physics Letters, 2008), whose shifts were 0.25 to 0.6 V in size (Sivasubramani et al., VLSI Symposium 2007). No measured shift was compared for Zr.", "limits": "There is no silicon channel, gate metal or fixed charge, and the layer was put at the interface by hand. The potentials have no explicit long-range electrostatics. PET-MAD's energies favour large dipoles more than r²SCAN's do, so it probably exaggerates differences between layers. The slab's free faces can set its gap. The melt's height is fixed by an assumed volume for each oxide, which the added thickness mostly repeats.", "note": "This is one small glass. Its step scatters from glass to glass by 0.6 to 1.2 V, depending on the layer, so only the mean of many is a prediction. A state's shares are as the DFT code divides it among the atoms, and another division would give other shares.", "zero_of_the_shifts": "The blank only adds HfO₂ to HfO₂, which should shift nothing, yet its vacuum step lies 0.26 ± 0.05 V from that of the stack with no layer, for an unknown cause. So the zero of these shifts is unsure by about that much, and those from the blank were mostly more negative than the measured ones.", "threshold_shift_of_all_cells_V": {"mean": -0.602, "standard_error": 0.078, "cells": 128, "mean_from_the_stack_with_no_layer": -0.338}, "r2SCAN": {"vacuum_step_hafnia_less_silica_eV": -0.814, "slab_gap_eV": 3.653, "highest_filled_state_shares": {"Si": 0.02, "O": 0.95, "Hf": 0.01, "Zr": 0.0, "Sr": 0.02}, "lowest_empty_state_shares": {"Si": 0.01, "O": 0.36, "Hf": 0.37, "Zr": 0.26, "Sr": 0.01}, "threshold_shift_V": -0.148, "largest_force_left_eV_per_angstrom": 0.111, "dopants": {"Sr": {"effective_coordination_number": 5.56, "oxygen_bond_angstrom": 2.545, "share_of_its_oxygens_on_Si": 0.65, "share_of_its_oxygens_on_Hf": 0.57}, "Zr": {"effective_coordination_number": 5.38, "oxygen_bond_angstrom": 2.088, "share_of_its_oxygens_on_Si": 0.37, "share_of_its_oxygens_on_Hf": 0.79}}, "Si_O_Si_bridges": 40, "oxygens_on_one_Si": 17, "O_O_bonds": 0}, "structure_from_the_learned_potentials": {"cell_angstrom": [10.5, 10.5, 29.0], "elements": "Si O Si O O Si Si O Si O O O O Si O Si O O O O Si O Si O O Si Si Si O O O O Si O O Si O O O Si O O O Si O Si O O O O O O O Si Si O O O O O O O Si Si Si O Si O O Si O O Hf Hf Hf Hf Hf O O O Hf Hf O Hf Hf O O O O O O Hf O O O O O O Hf Hf O Hf O O O O O O Hf O O O Hf O Hf O Hf Hf O O O O O Hf O Hf O O O O O Hf Hf O Hf Hf O O O O O O O O Zr Zr O O Zr O O Sr O O O O Zr Sr O O Sr O O Sr", "tags": "11110010100100000000010111100001010100101010001010110011000111111111001122212222211122112112121211111212111212122212112122121212122112212111212211111111111111111111", "positions_angstrom": [[7.207, 4.811, 9.161], [3.541, 9.761, 17.248], [2.709, 1.425, 14.985], [5.113, 8.72, 15.216], [0.617, 8.298, 5.816], [5.634, 7.336, 8.496], [4.976, 3.344, 10.927], [6.863, 6.361, 8.946], [8.809, 9.363, 10.954], [8.092, 10.269, 7.892], [0.619, 5.64, 5.951], [4.94, 7.991, 9.756], [3.835, 1.949, 5.325], [0.667, 4.243, 6.781], [4.625, 6.351, 7.67], [8.202, 0.136, 6.297], [4.425, 3.103, 7.567], [7.179, 9.641, 5.485], [0.771, 4.534, 8.38], [8.822, 2.155, 8.526], [4.677, 1.736, 8.405], [6.07, 4.018, 9.965], [8.435, 2.931, 7.159], [2.441, 9.001, 10.037], [8.221, 7.797, 10.704], [2.978, 5.725, 11.641], [3.612, 9.098, 15.771], [1.352, 7.004, 6.411], [7.817, 1.752, 6.174], [5.42, 7.312, 5.324], [9.778, 3.491, 6.459], [10.318, 9.358, 10.405], [3.579, 0.453, 5.968], [7.539, 10.407, 14.685], [2.006, 3.444, 6.349], [3.811, 8.55, 10.797], [9.753, 10.49, 5.817], [1.272, 7.04, 8.045], [3.69, 7.178, 11.753], [5.799, 8.831, 5.89], [4.63, 9.505, 11.771], [2.869, 7.014, 5.863], [2.414, 7.953, 15.594], [7.788, 0.97, 8.94], [6.238, 1.427, 8.729], [0.658, 9.84, 6.313], [8.423, 4.998, 10.226], [2.009, 0.063, 5.758], [10.424, 6.513, 10.156], [0.725, 9.852, 7.922], [7.988, 0.167, 10.346], [8.423, 9.386, 12.552], [3.978, 0.544, 7.546], [3.627, 3.347, 6.171], [9.047, 6.348, 10.945], [1.371, 0.954, 10.025], [5.976, 8.555, 7.483], [4.214, 4.76, 5.572], [7.401, 4.099, 7.682], [2.134, 5.578, 13.001], [9.17, 6.136, 12.526], [4.255, 2.182, 10.005], [6.042, 3.659, 13.82], [1.047, 5.928, 9.189], [8.976, 0.011, 13.714], [4.006, 4.485, 11.511], [1.12, 9.975, 9.558], [5.682, 2.849, 12.359], [4.566, 9.791, 5.407], [4.319, 6.324, 6.067], [9.529, 1.176, 12.796], [2.254, 5.633, 10.201], [6.765, 4.388, 22.144], [9.352, 2.635, 23.243], [4.102, 9.638, 23.236], [8.875, 5.633, 14.505], [9.354, 9.635, 23.24], [8.206, 0.889, 23.668], [5.356, 6.136, 21.66], [2.634, 6.137, 21.855], [1.518, 4.388, 22.147], [6.034, 6.381, 19.087], [9.138, 1.761, 15.289], [10.166, 2.258, 19.521], [9.352, 6.134, 23.242], [5.396, 4.391, 23.619], [9.242, 8.222, 19.589], [8.138, 6.089, 18.733], [0.146, 7.89, 23.609], [4.03, 6.625, 19.021], [8.726, 4.489, 16.272], [1.519, 7.889, 22.139], [1.289, 1.43, 15.749], [8.204, 4.388, 23.671], [3.603, 1.998, 16.287], [0.145, 4.384, 23.617], [9.213, 0.408, 19.504], [1.288, 0.85, 19.917], [0.233, 8.7, 16.039], [2.364, 1.0, 17.841], [2.9, 5.01, 16.455], [6.768, 7.883, 22.141], [0.401, 4.342, 14.828], [2.631, 2.64, 21.859], [6.561, 0.779, 19.965], [3.842, 1.1, 19.164], [6.338, 7.994, 17.784], [0.107, 2.63, 21.661], [5.296, 2.419, 19.506], [7.886, 6.134, 21.849], [6.532, 8.095, 20.122], [5.353, 2.646, 21.66], [6.769, 0.888, 22.141], [2.631, 9.639, 21.848], [0.282, 9.485, 19.552], [5.395, 0.89, 23.608], [7.468, 1.499, 16.272], [7.618, 9.586, 19.158], [8.205, 7.881, 23.668], [8.982, 8.65, 16.872], [7.881, 2.64, 21.854], [2.955, 7.892, 23.666], [6.046, 5.204, 17.322], [4.102, 2.64, 23.245], [1.472, 7.954, 20.045], [1.516, 0.888, 22.141], [0.97, 9.889, 17.659], [2.955, 0.886, 23.667], [1.425, 4.594, 20.055], [0.104, 9.639, 21.655], [5.396, 7.888, 23.612], [7.083, 8.612, 16.095], [7.809, 4.201, 18.097], [2.955, 4.391, 23.676], [4.104, 6.139, 23.245], [10.039, 6.153, 19.547], [5.354, 9.634, 21.652], [7.063, 10.401, 17.349], [7.605, 7.146, 14.808], [6.459, 4.282, 19.86], [0.111, 6.133, 21.662], [3.188, 10.352, 14.767], [0.145, 0.883, 23.615], [7.878, 9.635, 21.859], [2.566, 5.325, 18.613], [1.781, 5.849, 14.951], [0.03, 6.868, 15.141], [6.155, 2.442, 14.956], [4.72, 3.874, 16.499], [8.842, 2.363, 17.757], [9.376, 4.132, 19.532], [0.971, 2.15, 11.962], [0.751, 6.171, 17.995], [7.387, 4.496, 13.671], [6.254, 2.646, 17.634], [3.944, 3.738, 18.523], [10.342, 2.943, 16.208], [6.347, 7.656, 12.718], [4.855, 4.528, 14.504], [2.9, 2.069, 13.56], [4.038, 9.074, 19.617], [0.967, 2.591, 17.998], [10.162, 9.738, 14.539], [5.14, 0.58, 13.334]]}, "structure_after_r2SCAN": {"cell_angstrom": [10.5, 10.5, 29.0], "elements": "Si O Si O O Si Si O Si O O O O Si O Si O O O O Si O Si O O Si Si Si O O O O Si O O Si O O O Si O O O Si O Si O O O O O O O Si Si O O O O O O O Si Si Si O Si O O Si O O Hf Hf Hf Hf Hf O O O Hf Hf O Hf Hf O O O O O O Hf O O O O O O Hf Hf O Hf O O O O O O Hf O O O Hf O Hf O Hf Hf O O O O O Hf O Hf O O O O O Hf Hf O Hf Hf O O O O O O O O Zr Zr O O Zr O O Sr O O O O Zr Sr O O Sr O O Sr", "tags": "11110010100100000000010111100001010100101010001010110011000111111111001122212222211122112112121211111212111212122212112122121212122112212111212211111111111111111111", "positions_angstrom": [[7.266, 4.823, 9.134], [3.21, 9.708, 16.827], [2.398, 1.361, 14.594], [4.789, 8.732, 14.83], [0.617, 8.298, 5.816], [5.634, 7.336, 8.496], [4.987, 3.393, 10.832], [6.863, 6.361, 8.946], [8.868, 9.438, 10.938], [8.092, 10.269, 7.892], [0.619, 5.64, 5.951], [4.926, 7.882, 9.794], [3.835, 1.949, 5.325], [0.667, 4.243, 6.781], [4.625, 6.351, 7.67], [8.202, 0.136, 6.297], [4.425, 3.103, 7.567], [7.179, 9.641, 5.485], [0.771, 4.534, 8.38], [8.822, 2.155, 8.526], [4.677, 1.736, 8.405], [6.233, 3.96, 9.993], [8.435, 2.931, 7.159], [2.455, 9.058, 9.925], [8.36, 7.872, 10.507], [3.002, 5.753, 11.524], [3.262, 9.038, 15.352], [1.352, 7.004, 6.411], [7.817, 1.752, 6.174], [5.42, 7.312, 5.324], [9.778, 3.491, 6.459], [10.391, 9.473, 10.433], [3.579, 0.453, 5.968], [7.207, 10.36, 14.443], [2.006, 3.444, 6.349], [3.763, 8.575, 10.733], [9.753, 10.49, 5.817], [1.272, 7.04, 8.045], [3.496, 7.282, 11.743], [5.799, 8.831, 5.89], [4.662, 9.541, 11.601], [2.869, 7.014, 5.863], [2.135, 7.838, 15.225], [7.788, 0.97, 8.94], [6.238, 1.427, 8.729], [0.658, 9.84, 6.313], [8.595, 5.067, 10.022], [2.009, 0.063, 5.758], [10.63, 6.494, 10.284], [0.725, 9.852, 7.922], [7.986, 0.185, 10.325], [8.347, 9.372, 12.478], [3.978, 0.544, 7.546], [3.627, 3.347, 6.171], [9.119, 6.421, 10.81], [1.434, 1.047, 9.886], [5.976, 8.555, 7.483], [4.214, 4.76, 5.572], [7.401, 4.099, 7.682], [2.011, 5.43, 12.747], [8.991, 6.173, 12.378], [4.219, 2.256, 9.944], [5.83, 3.667, 13.623], [1.124, 5.914, 9.173], [8.79, 0.137, 13.636], [4.235, 4.708, 11.407], [1.152, 10.051, 9.518], [5.533, 2.765, 12.245], [4.566, 9.791, 5.407], [4.319, 6.324, 6.067], [9.418, 1.132, 12.549], [2.435, 5.582, 10.021], [6.468, 4.282, 21.748], [9.056, 2.529, 22.846], [3.805, 9.532, 22.839], [8.622, 5.588, 14.29], [9.058, 9.529, 22.844], [7.909, 0.783, 23.272], [5.059, 6.03, 21.263], [2.337, 6.031, 21.459], [1.222, 4.282, 21.75], [5.708, 6.255, 18.726], [8.827, 1.546, 14.921], [9.891, 2.173, 19.142], [9.055, 6.028, 22.846], [5.099, 4.285, 23.223], [8.994, 8.094, 19.28], [7.829, 5.994, 18.336], [-0.151, 7.784, 23.212], [3.703, 6.486, 18.666], [8.442, 4.344, 15.95], [1.222, 7.782, 21.743], [0.975, 1.406, 15.332], [7.907, 4.282, 23.274], [3.315, 1.876, 15.908], [-0.152, 4.278, 23.22], [8.941, 0.307, 19.132], [0.999, 0.769, 19.529], [-0.176, 8.574, 15.867], [2.087, 0.918, 17.473], [2.581, 4.897, 16.123], [6.471, 7.777, 21.744], [0.096, 4.276, 14.489], [2.335, 2.534, 21.462], [6.282, 0.69, 19.598], [3.546, 0.967, 18.798], [5.838, 7.786, 17.349], [-0.19, 2.524, 21.264], [4.982, 2.296, 19.16], [7.589, 6.028, 21.452], [6.275, 7.989, 19.699], [5.056, 2.54, 21.263], [6.472, 0.782, 21.744], [2.334, 9.533, 21.451], [0.021, 9.382, 19.201], [5.098, 0.784, 23.211], [7.155, 1.362, 16.033], [7.396, 9.485, 18.784], [7.909, 7.775, 23.272], [8.564, 8.708, 16.744], [7.584, 2.534, 21.458], [2.658, 7.786, 23.27], [5.749, 5.055, 16.991], [3.805, 2.534, 22.849], [1.207, 7.851, 19.649], [1.219, 0.782, 21.745], [0.689, 9.806, 17.311], [2.658, 0.78, 23.27], [1.096, 4.456, 19.66], [-0.193, 9.533, 21.259], [5.099, 7.782, 23.215], [6.656, 8.541, 15.786], [7.504, 4.085, 17.764], [2.658, 4.285, 23.28], [3.807, 6.032, 22.848], [9.71, 6.061, 19.18], [5.058, 9.528, 21.256], [6.587, 10.291, 17.069], [7.363, 7.111, 14.583], [6.16, 4.175, 19.509], [-0.186, 6.027, 21.266], [2.809, 10.275, 14.344], [-0.151, 0.777, 23.218], [7.581, 9.529, 21.462], [2.238, 5.221, 18.243], [1.516, 5.796, 14.659], [-0.26, 6.793, 14.904], [5.937, 2.478, 14.78], [4.427, 3.752, 16.186], [8.554, 2.229, 17.385], [9.059, 4.023, 19.17], [0.737, 2.31, 11.693], [0.42, 6.109, 17.623], [7.15, 4.511, 13.386], [5.953, 2.527, 17.344], [3.608, 3.605, 18.178], [10.042, 2.832, 15.821], [6.381, 7.705, 12.355], [4.606, 4.504, 14.26], [2.667, 2.079, 13.223], [3.818, 8.967, 19.157], [0.662, 2.519, 17.595], [9.904, 9.727, 14.448], [4.936, 0.573, 13.205]]}, "run_times": ["melt and quench of 2 cells with the learned potential PET-MAD, 64 runs (164 atoms): 3,184 to 4,962 s each on 4 vCPUs (AMD EPYC, Intel Xeon).", "r²SCAN relaxation, 128 runs (164 atoms): 120 to 1,260 s each on 16 vCPUs (AMD EPYC, Intel Xeon).", "HSE06 single point, 4 runs (164 atoms): 461 to 1,024 s each on 16 vCPUs (AMD EPYC, Intel Xeon)."]}